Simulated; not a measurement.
{"formula": "YAg2SnS4", "space_group": "P2/m", "property": "plasma frequency and Fermi velocity", "method": {"name": "r²SCAN", "program": "The DFT code and BoltzTraP2 26.3.1", "known_error": "In our tests on 28 metals, its plasma frequencies missed the measured ones by 13% in the median and were mostly too high, most of all in the magnets Fe and FeSn, at 1.7 and 2.6 times the measured."}, "notes": ["BoltzTraP2 interpolated the bands from 345 irreducible k-points. The sums over the Fermi surface are at 300 K, without spin–orbit coupling. The plasma frequency is Drude's, unscreened. All electrons are taken to have one mean free path λ, which isn't calculated. Correlations that make electrons heavier are left out."], "values": {"plasma_frequency_eV": 3.24, "rms_fermi_velocity_1e5_m_per_s": 7.27, "resistivity_times_mean_free_path_1e-16_ohm_m2": 34.7, "lowest_plasma_frequency_eV": 2.49, "highest_plasma_frequency_eV": 3.85, "resistivity_times_mean_free_path_along_best_axis_1e-16_ohm_m2": 25.4, "resistivity_times_mean_free_path_along_worst_axis_1e-16_ohm_m2": 54.6}, "structure": {"cell": {"a": 6.617, "b": 3.937, "c": 6.882, "beta": 110.5}, "sites": [["Ag", "1a", 0, 0, 0], ["Ag", "1f", 0, 0.5, 0.5], ["Y", "1e", 0.5, 0.5, 0], ["Sn", "1g", 0.5, 0, 0.5], ["S", "2m", 0.2586, 0, 0.7484], ["S", "2n", 0.252, 0.5, 0.2495]], "relaxed_in": "r²SCAN", "starting_structure": "a calculated one from the Alexandria database"}, "ground_state": {"method": "r²SCAN", "program": "dft", "energy_above_hull_meV_per_atom": 45, "magnetic_order": "none"}, "notes_on_the_results": {"notes": ["The plasma frequency is 3.85 eV at 4° from c, 3.24 along b and 2.49 at 4° from the normal to the bc plane, with a root mean square of 3.24. On their own k-mesh, these sums have 0.16 states per eV and atom at the Fermi level.", "The resistivity times λ is 25.4 × 10⁻¹⁶ Ω m² at 5° from c, 34.7 along b and 54.6 at 5° from the normal to the bc plane, with a harmonic mean of 34.7."]}, "run_times": {"this_property": ["r²SCAN single point with band energies, 3 runs (8 atoms, 250 k-points): from 8 s (bands at 126 k-points) to 13 s (bands at 345 k-points) on 16 vCPUs (AMD EPYC), summing to 32 s.", "BoltzTraP2, band interpolation and Boltzmann transport, 2 runs (8 atoms, 1 band): 2 s (126 irreducible k-points) and 2 s (345 irreducible k-points) on 4 vCPUs (AMD EPYC).", "Together these used 8.8 vCPU-minutes."]}}